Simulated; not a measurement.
{"formula": "Ti6PdAl3", "space_group": "P2_1/m", "property": "pair of antisites", "of": {"defect": "Al and Pd on each other's sites", "charge": 0}, "method": {"name": "r²SCAN supercell, relaxed in a fixed cell", "program": "dft", "known_error": "It wasn't checked against measurement; in our tests larger cells changed it by up to 0.52 eV, and may change it by more where the two atoms aren't neighbours or leave their sites."}, "notes": ["Two nearby atoms of unlike elements, from among Al, Pd and Ti, were exchanged in an antiferromagnetic supercell of 80 atoms that repeats every 9.2 Å, and all atoms were relaxed in the fixed cell.", "An element's sites are numbered in the order in which the structure lists them.", "The remaining notes are on the crystal's structure and ground state.", "r²SCAN can give a metal moments that are too large, or that the real one lacks, and can choose the wrong order."], "caution": "Some of these results are doubtful; see the notes after them.", "structure": {"cell": {"a": 7.658, "b": 4.623, "c": 9.697, "beta": 108.78}, "sites": [["Ti", "2e", 0.0078, 0.25, 0.3495], ["Ti", "2e", 0.198, 0.25, 0.6398], ["Ti", "2e", 0.3961, 0.25, 0.4336], ["Ti", "2e", 0.5997, 0.25, 0.2254], ["Ti", "2e", 0.8037, 0.25, 0.0468], ["Ti", "2e", 0.9885, 0.25, 0.83], ["Pd", "2e", 0.3962, 0.25, 0.936], ["Al", "2e", 0.2036, 0.25, 0.1314], ["Al", "2e", 0.5984, 0.25, 0.7438], ["Al", "2e", 0.7934, 0.25, 0.5299]], "relaxed_in": "r²SCAN", "starting_structure": "a calculated one from the Alexandria database"}, "values": {"energy_to_exchange_two_nearby_atoms_eV": -0.11}, "ground_state": {"method": "r²SCAN", "program": "dft", "energy_above_hull_meV_per_atom": 44, "magnetic_order": "antiferromagnetic"}, "notes_on_the_results": {"notes": ["The cheapest pair is Al2–Pd (2.78 Å), whose exchange takes −0.11 eV. Since that is below zero, the crystal is lower with some atoms exchanged than in this order.", "The mean distance to the atoms that were nearest to each site goes from 2.86 to 2.85 Å with Pd on Al2's site (8 Ti and 4 Al, which end at 2.72 to 3.07 Å) and from 2.82 to 2.84 Å with Al on Pd's site (8 Ti, 3 Pd and 1 Al, which end at 2.72 to 3.02 Å).", "It has a net moment of 0.50 μB.", "A learned potential (PET-OMat) gave DFT its first guesses, and found no other low minimum by pushing the atoms around this pair, leaving aside any in which it goes back. Also relaxed: Al1–Pd (2.75 Å), 0.01 eV higher; Al2–Ti4 (2.83 Å), 0.12 eV higher; Al2–Ti2 (2.90 Å), 0.31 eV higher; Al2–Ti1 (4.12 Å), 0.33 eV higher; Al2–Ti5 (2.85 Å), 0.33 eV higher; Al2–Ti6 (2.83 Å), 0.40 eV higher; Al3–Pd (5.01 Å), 0.43 eV higher; Al1–Ti1 (2.96 Å), 0.52 eV higher; Al3–Pd (4.86 Å), 0.52 eV higher; Pd–Ti4 (2.74 Å), 0.54 eV higher; Al3–Pd (5.58 Å), 0.55 eV higher; Al1–Ti4 (2.87 Å), 0.57 eV higher; and 29 more. Part of that comparison is only on the relaxation's coarser k-points. Further pairs were relaxed only with that potential, which puts Al3–Ti3 (2.81 Å) and Al3–Ti3 (2.88 Å) higher, though it can misrank them."]}, "run_times": {"this_property": ["The learned potential PET-OMat, relaxations of a supercell with an antisite pair (80 atoms, 44 defect positions): 82 s on 16 vCPUs (AMD EPYC).", "r²SCAN relaxation in a fixed cell, 43 runs (80 atoms, 12 k-points, spin-polarised): from 78 s (4 steps) to 16 min (9 steps) on 16 vCPUs, summing to 3.1 h.", "r²SCAN single point, 92 runs (spin-polarised): from 35 s (40 atoms, 24 k-points) to 17 min (80 atoms, 120 k-points) on 16 vCPUs, summing to 4.5 h.", "Together these used 123 vCPU-hours.", "Its runs, timed or not, include those on the perfect crystal."]}}